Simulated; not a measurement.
{"formula": "Ni9Pt2Ge", "space_group": "P4/mmm", "property": "relaxed structure and formation energy", "method": {"name": "r²SCAN", "program": "dft", "known_error": "On magnetic metals in our tests, it missed measured formation enthalpies by 0.08 eV per atom and volumes by 2% on average. Its competing phases and elements may have used any of our builds. Put on one zero, their energies agreed within 0.13 meV per atom in nine of ten, but about one magnetic run in fifty ended in another state."}, "notes": ["A learned potential took the relaxation's first steps, and DFT finished it. No distortion of lower symmetry was looked for, except any that an order of spins or orbitals brings, so the crystal may be unstable against one.", "The values with spin–orbit coupling rest on a further run, with no atom moved and the spins started along c. All the others leave it out.", "The hull is built from a list of measured and predicted phases of these elements, in the same method. Most of those were relaxed by a learned potential and then loosely by DFT, which in a few left the potential's cell as it was.", "In our tests the cohesive energies of 22 transition metals missed by 0.4 eV per atom on average, and a compound carries its elements' errors in proportion.", "The states at the Fermi level are averaged over about 0.1 eV.", "A label such as Ni1 counts that element's sites, in the structure's order.", "The formation energy is relative to ferromagnetic fcc Ni, fcc Pt and diamond Ge.", "Our list of phases has no other structure of this formula, so none was compared.", "r²SCAN can give a metal moments that are too large, or that the real one lacks, and can choose the wrong order."], "values": {"formation_energy_eV_per_atom": -0.12, "energy_above_hull_meV_per_atom": 21, "cohesive_energy_eV_per_atom": 4.88, "band_gap_eV": 0.0, "states_at_fermi_level_per_eV_per_atom": 1.05, "unenhanced_sommerfeld_coefficient_mJ_per_K2_per_mol_of_atoms": 2.47, "density_g_per_cm3": 11.81, "volume_Å3_per_atom": 11.61, "magnetic_order": "ferromagnetic", "kind_of_order_is_decided_in_this_method": true, "net_moment_μB_per_formula_unit": 6.13, "formation_energy_with_spin_orbit_eV_per_atom": -0.119, "band_gap_with_spin_orbit_eV": 0.0, "states_at_fermi_level_with_spin_orbit_per_eV_per_atom": 1.08, "dimensions_of_bonding": 3, "is_polar": false, "nearest_neighbours_Å": {"Ni–Ge": 2.48, "Ni–Ni": 2.48, "Ni–Pt": 2.55}, "neighbours": {"Ni1": "8 Ni at 2.48 Å and 4 Ge at 2.55 Å [cuboctahedron]", "Ni2": "4 Pt at 2.55 Å and 8 Ni (4 at 2.55 and 4 at 2.58 Å) [cuboctahedron]", "Ni3": "8 Ni (4 at 2.55 and 4 at 2.58 Å) and 4 Pt at 2.55 Å [cuboctahedron]", "Ni4": "8 Ni (2 at 2.48 and 6 at 2.55 Å), 2 Ge at 2.48 Å and 2 Pt at 2.58 Å [cuboctahedron]", "Pt": "12 Ni (8 at 2.55 and 4 at 2.58 Å) [cuboctahedron]", "Ge": "12 Ni (8 at 2.48 and 4 at 2.55 Å) [cuboctahedron]"}, "shortest_distances_of_other_pairs_Å": {"Pt–Ge": 3.56, "Pt–Pt": 3.6, "Ge–Ge": 3.61}, "lowest_mixture_of_other_formulas": [{"formula": "Ni3Pt", "space_group": "Pm-3m", "share_of_atoms": 0.667, "formation_energy_eV_per_atom": -0.09, "structure_is_from": "the Materials Project"}, {"formula": "Ni3Ge", "space_group": "Pm-3m", "share_of_atoms": 0.333, "formation_energy_eV_per_atom": -0.244, "structure_is_from": "the Materials Project"}], "energy_above_that_mixture_meV_per_atom": 21}, "structure": {"cell": {"a": 3.607, "c": 10.71}, "sites": [["Ni", "1a", 0, 0, 0], ["Ni", "2e", 0, 0.5, 0.5], ["Ni", "2g", 0, 0, 0.3278], ["Ni", "4i", 0, 0.5, 0.1596], ["Pt", "2h", 0.5, 0.5, 0.3322], ["Ge", "1c", 0.5, 0.5, 0]], "relaxed_in": "r²SCAN", "before_relaxation": {"source": "a calculated one from the Alexandria database", "space_group": "P4/mmm", "cell": {"a": 3.645, "c": 10.801}, "sites": [["Ni", "1a", 0, 0, 0], ["Ni", "2e", 0, 0.5, 0.5], ["Ni", "2g", 0, 0, 0.3284], ["Ni", "4i", 0, 0.5, 0.16], ["Pt", "2h", 0.5, 0.5, 0.3322], ["Ge", "1c", 0.5, 0.5, 0]]}}, "notes_on_the_results": {"notes": ["The relaxed crystal is itself among the listed phases, one from Alexandria."]}, "run_times": {"relaxation_and_ground_state": ["The learned potential PET-OMat, first guess at the structure, which DFT may not use (12 atoms): 8 s on 4 vCPUs (AMD EPYC).", "r²SCAN single point, 13 runs (12 atoms): from 15 s (256 k-points, light settings) to 48 s (256 k-points, spin-polarised, light settings) on 4 vCPUs (Intel Xeon), summing to 7.2 min.", "r²SCAN single point, 6 runs (spin-polarised): from 20 s (12 atoms, 588 k-points) to 93 s (24 atoms, 392 k-points) on 16 vCPUs, summing to 4.8 min.", "r²SCAN relaxation, 4 runs (spin-polarised): from 10 s (12 atoms, 300 k-points, 5 steps) to 1.9 min (24 atoms, 392 k-points, 5 steps) on 16 vCPUs, summing to 3.0 min.", "r²SCAN single point, 6 runs (24 atoms, 128 k-points, spin-polarised, light settings): 56 s to 24 min each on 16 vCPUs, summing to 47 min.", "r²SCAN single point with band energies (12 atoms, 784 k-points, bands at 170 k-points, spin-polarised): 31 s on 16 vCPUs (Intel Xeon).", "r²SCAN single point with density of states (12 atoms, 128 k-points, 1,024-point k-mesh for the density of states, spin-polarised): 19 s on 16 vCPUs (Intel Xeon).", "r²SCAN+SOC single point with density of states (12 atoms, 128 k-points, 1,024-point k-mesh for the density of states): 22 s on 16 vCPUs (AMD EPYC).", "Together these used 16 vCPU-hours."]}}